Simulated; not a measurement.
{"material": "amorphous Zr₉₄Nb₆ oxide", "family": "optical oxide films and glasses", "design": {"base": "Zr", "second": "Nb", "second_percent": 6, "third": null, "third_percent": 0, "fourth": null, "fourth_percent": 0}, "nominal_atomic_percent": {"Nb": 1.98, "O": 67.0, "Zr": 31.02}, "method": "One cell of this glass, which learned potentials quenched from the melt and DFT then relaxed. One cell's values scatter about the glass's. Springs kept the hot anions from pairing. So fast a quench leaves more disorder than a real glass has, and the composition may really crystallise or unmix. VASP then calculated the cells in r²SCAN+rVV10 at one k-point, without spin. A cell counts as relaxed if no force is over 0.15 eV/Å. A learned potential proposes how the ions follow a strain or a field, and directions in which it slides are pinned. That can leave one cell's modulus a fifth too high. The moduli are Voigt's averages, an upper bound. Neighbours are counted within 1.32 times the cation's usual distance to its three nearest anions, and their means are over the cations. The mean bond length averages each kind of bond's median. The formation energy is from the elements' crystals and molecules, whose runs had their own cutoff and k-meshes, with no correction. The electrons' responses are plain r²SCAN's. The spectrum is of independent electrons on a finer mesh, with the empty bands raised by HSE06's shift. Tauc's line is fitted where α is 30,000 to 200,000 per cm, and no gap is given where it ends well below the cells' lowest transitions. The index is at 633 nm, from ε∞ in a finite field, with that spectrum's dispersion.", "check_against_measurements": {"summary": "Against measurements on dense films and bulk glasses of oxides and oxynitrides, this method's mean error, and its root-mean-square error in a change, were: density 1% low and 5% (45 cases); Young's modulus 18% low and 21% (29 cases); index 1% high and 3% (34 cases); dielectric constant κ 3% low and 37% (76 cases); Tauc gap 13% low and 23% (31 cases, and 1 with no value). Over amorphous materials of all sorts, they were 1% high and 2% for 50 bond lengths, and 1% high and 13% for 53 coordination numbers. No formation energy or thermal conductivity was compared.", "properties": {"density": {"bar": "met", "least_change_taken_as_resolved": "12%"}, "Young's modulus": {"bar": "missed, with an error in a change of 21% (23% among films), against a bar of 11% and 64% for predicting no change", "least_change_taken_as_resolved": "26%"}, "refractive index": {"bar": "missed, with an error in a change of 4.1% among films, against a bar of 3.5% and 19% for predicting no change", "least_change_taken_as_resolved": "7%"}, "dielectric constant κ": {"bar": "missed, with an error in a change of 37% (45% among films), against a bar of 15% and 90% for predicting no change", "least_change_taken_as_resolved": "57%"}, "Tauc gap": {"bar": "missed, with an error in a change of 23%, against a bar of 9% and 39% for predicting no change", "least_change_taken_as_resolved": "26%"}, "mean bond length": {"bar": "missed, with an error in a change of 2.7% among films, against a bar of 2% and 22% for predicting no change", "least_change_taken_as_resolved": "4%"}, "mean coordination number": {"bar": "missed, with an error in a change of 13% (15% among films), against a bar of 10% and 69% for predicting no change", "least_change_taken_as_resolved": "17%"}}}, "known_limit": "In the comparison with measurements, five of nine films with much La or Zr had a calculated κ of 1.6 to 1.8 times the measured one, though two of LaLuO₃ had a third too little. So a rise in κ that comes from adding either may not be real.", "atoms_in_the_cell": {"Nb": 2, "O": 67, "Zr": 31}, "density_g_per_cm3": 5.536, "youngs_modulus_gpa": 127.574, "mean_coordination": 6.697, "mean_bond_length_angstrom": 2.117, "formation_energy_ev_per_atom": -3.613, "static_dielectric_constant": 26.506, "refractive_index": 2.211, "tauc_gap_ev": 4.65, "bulk_modulus_gpa": 121.691, "shear_modulus_gpa": 48.131, "electronic_dielectric_constant": 4.713, "hse06_gap_between_levels_at_gamma_ev": 4.871, "failures": [], "structure_from_the_learned_potential": {"cubic_cell_side_angstrom": 10.715, "positions_angstrom": {"Nb": [[9.076, 0.192, 10.473], [1.332, 3.821, 7.284]], "O": [[2.893, 4.478, 8.528], [0.045, 8.235, 7.847], [1.904, 1.114, 0.07], [0.08, 7.565, 2.872], [0.783, 7.113, 0.525], [1.374, 1.329, 4.147], [2.924, 3.362, 6.209], [4.703, 0.085, 0.152], [5.659, 6.433, 6.192], [1.014, 2.788, 2.172], [10.035, 9.306, 0.556], [6.027, 0.704, 7.201], [7.931, 7.464, 7.375], [7.418, 10.608, 0.511], [8.642, 3.472, 10.578], [1.083, 9.726, 3.135], [5.934, 8.248, 4.182], [2.988, 3.924, 0.429], [10.113, 7.518, 5.384], [5.065, 3.008, 1.628], [3.15, 6.257, 6.531], [9.949, 3.618, 3.744], [0.018, 10.14, 5.633], [5.816, 2.326, 10.021], [10.008, 1.359, 0.916], [4.989, 6.541, 9.099], [2.436, 9.559, 9.21], [7.753, 3.26, 2.145], [7.243, 5.309, 9.571], [0.878, 5.211, 5.579], [3.611, 1.604, 8.835], [5.879, 3.2, 4.556], [8.613, 5.43, 5.161], [4.555, 9.204, 6.151], [6.624, 5.763, 3.765], [8.34, 7.878, 3.119], [9.493, 0.366, 3.467], [8.954, 0.698, 6.889], [5.078, 8.242, 1.21], [2.065, 8.273, 5.493], [8.089, 1.289, 9.184], [0.413, 2.793, 5.95], [0.48, 5.369, 8.184], [4.182, 0.898, 5.098], [7.497, 7.553, 0.616], [9.349, 6.914, 9.783], [0.127, 4.535, 10.714], [9.265, 5.495, 2.101], [8.059, 9.465, 8.994], [5.817, 0.211, 3.273], [3.136, 6.454, 0.745], [2.651, 9.055, 0.984], [10.555, 10.475, 9.042], [3.38, 3.602, 3.519], [2.359, 0.571, 6.837], [5.567, 8.945, 9.23], [3.304, 1.01, 2.18], [7.911, 9.305, 5.514], [5.596, 3.435, 7.361], [1.366, 5.338, 3.016], [8.787, 3.803, 7.69], [2.206, 7.147, 9.046], [8.103, 2.395, 5.357], [3.724, 6.604, 3.272], [5.751, 5.447, 1.297], [3.462, 9.17, 3.63], [0.824, 2.599, 8.535]], "Zr": [[4.087, 7.505, 5.135], [6.266, 0.161, 9.52], [3.852, 8.156, 10.057], [0.703, 8.555, 9.728], [9.896, 1.364, 5.162], [6.44, 7.172, 2.332], [7.659, 3.962, 4.036], [1.147, 6.961, 6.716], [9.143, 9.374, 7.255], [9.291, 4.884, 9.26], [7.101, 7.405, 9.276], [4.21, 1.902, 6.938], [5.949, 10.167, 5.241], [10.291, 5.872, 4.0], [7.625, 2.297, 7.352], [2.224, 10.321, 5.028], [4.784, 2.092, 3.465], [3.9, 4.908, 1.99], [1.865, 5.379, 10.145], [4.471, 9.95, 2.03], [3.814, 1.993, 0.182], [7.45, 7.09, 5.373], [2.084, 7.65, 2.294], [6.719, 3.802, 0.378], [1.473, 3.508, 4.139], [1.122, 0.797, 1.995], [9.459, 7.3, 1.149], [4.606, 5.274, 7.597], [9.904, 9.16, 3.946], [1.685, 0.704, 8.757], [9.881, 3.503, 1.555]]}}, "structure_relaxed_by_dft": {"cubic_cell_side_angstrom": 10.701, "positions_angstrom": {"Nb": [[9.053, 0.188, 10.465], [1.336, 3.823, 7.282]], "O": [[2.896, 4.472, 8.514], [0.051, 8.228, 7.838], [1.887, 1.106, 0.072], [0.075, 7.556, 2.873], [0.772, 7.088, 0.534], [1.385, 1.321, 4.148], [2.923, 3.359, 6.188], [4.679, 0.077, 0.132], [5.657, 6.426, 6.188], [1.011, 2.787, 2.174], [10.018, 9.303, 0.586], [6.017, 0.691, 7.203], [7.914, 7.476, 7.363], [7.393, 10.591, 0.514], [8.624, 3.467, 10.552], [1.101, 9.701, 3.137], [5.932, 8.242, 4.197], [2.967, 3.91, 0.435], [10.074, 7.511, 5.383], [5.058, 3.003, 1.618], [3.142, 6.249, 6.535], [9.939, 3.611, 3.75], [0.024, 10.123, 5.627], [5.799, 2.318, 10.005], [9.991, 1.37, 0.905], [4.984, 6.54, 9.095], [2.433, 9.552, 9.185], [7.739, 3.255, 2.139], [7.225, 5.305, 9.546], [0.871, 5.197, 5.58], [3.589, 1.619, 8.821], [5.88, 3.191, 4.557], [8.613, 5.414, 5.169], [4.487, 9.216, 6.125], [6.624, 5.753, 3.768], [8.323, 7.865, 3.124], [9.529, 0.379, 3.433], [8.963, 0.708, 6.888], [5.062, 8.237, 1.198], [2.047, 8.232, 5.44], [8.079, 1.292, 9.17], [0.423, 2.781, 5.95], [0.484, 5.366, 8.18], [4.187, 0.9, 5.089], [7.479, 7.53, 0.627], [9.344, 6.916, 9.774], [0.125, 4.528, 0.005], [9.258, 5.485, 2.118], [8.063, 9.46, 8.992], [5.811, 0.199, 3.26], [3.13, 6.445, 0.752], [2.626, 9.043, 0.968], [10.539, 10.454, 9.046], [3.383, 3.584, 3.515], [2.349, 0.571, 6.823], [5.565, 8.938, 9.2], [3.296, 1.014, 2.176], [7.914, 9.314, 5.495], [5.599, 3.422, 7.35], [1.391, 5.342, 3.019], [8.779, 3.808, 7.671], [2.204, 7.147, 9.041], [8.1, 2.377, 5.344], [3.754, 6.588, 3.268], [5.737, 5.44, 1.301], [3.469, 9.137, 3.609], [0.809, 2.609, 8.533]], "Zr": [[4.086, 7.483, 5.131], [6.251, 0.164, 9.492], [3.848, 8.157, 10.038], [0.702, 8.537, 9.73], [9.904, 1.371, 5.155], [6.415, 7.159, 2.337], [7.662, 3.954, 4.032], [1.147, 6.957, 6.708], [9.146, 9.378, 7.238], [9.279, 4.883, 9.244], [7.096, 7.407, 9.264], [4.201, 1.901, 6.922], [5.935, 10.148, 5.226], [10.283, 5.862, 4.002], [7.614, 2.295, 7.34], [2.24, 10.291, 5.023], [4.796, 2.085, 3.447], [3.886, 4.899, 1.996], [1.862, 5.37, 10.142], [4.449, 9.945, 2.009], [3.789, 1.992, 0.18], [7.468, 7.086, 5.364], [2.082, 7.638, 2.304], [6.701, 3.803, 0.365], [1.481, 3.495, 4.142], [1.096, 0.792, 2.002], [9.442, 7.292, 1.161], [4.622, 5.27, 7.589], [9.892, 9.156, 3.937], [1.676, 0.703, 8.744], [9.865, 3.491, 1.542]]}}, "run_times": ["melt and quench on the learned potential PET-MAD-S 1.6 (with VASP's single points, to correct its pressure), 6 runs (100 atoms): 5,667 to 8,609 s each on 4 vCPUs (AMD EPYC).", "r²SCAN+rVV10 relaxation in VASP, 6 runs (100 atoms): 278 to 1,857 s each on 16 vCPUs (AMD EPYC, Intel Xeon).", "r²SCAN response to a field in VASP, 4 runs (100 atoms): 2,115 to 2,640 s each on 16 vCPUs (AMD EPYC, Intel Xeon).", "r²SCAN+rVV10 force constants in VASP, 4 runs (100 atoms): 465 to 1,065 s each on 16 vCPUs (AMD EPYC, Intel Xeon).", "r²SCAN+rVV10 elastic constants in VASP, 6 runs (100 atoms): 738 to 1,284 s each on 16 vCPUs (AMD EPYC, Intel Xeon).", "HSE06 levels in VASP, 4 runs (100 atoms): 183 to 360 s each on 16 vCPUs (AMD EPYC, Intel Xeon).", "r²SCAN optical spectrum in VASP, 4 runs (100 atoms): 673 to 1,058 s each on 16 vCPUs (AMD EPYC, Intel Xeon)."]}